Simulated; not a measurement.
{"formula": "Hg2CdF6", "space_group": "P4_2/mnm", "property": "electric field gradients and quadrupole couplings", "method": {"name": "r²SCAN", "program": "dft", "known_error": "These runs use's own PAW data, which differ from the ground state's."}, "notes": ["The gradients are for atoms at rest. Vzz is the tensor's principal value of largest size. A coupling is the size of eQVzz/h, for the isotope's tabulated quadrupole moment Q (Stone, IAEA, INDC(NDS)-0833, 2021). A site's number counts its element's sites in the structure's order.", "Spin–orbit coupling is left out, which can move the gradients at and beside Hg. In our tests it moved some heavy elements' by next to nothing, and Bi's in Bi₂Se₃ by over half.", "We haven't compared a gradient at Hg with measurement, so the known error doesn't cover it.", "The remaining notes are on the crystal's structure and ground state.", "The gap of a halide in r²SCAN is typically 25 to 35% too narrow, by our tests.", "With spin–orbit coupling a gap in r²SCAN is usually too narrow, so it needn't be nearer the real one than the gap without."], "structure": {"cell": {"a": 5.158, "c": 10.941}, "sites": [["Hg", "4e", 0, 0, 0.3334], ["Cd", "2a", 0, 0, 0], ["F", "4f", 0.3024, 0.3024, 0], ["F", "8j", 0.3097, 0.3097, 0.3385]], "relaxed_in": "r²SCAN", "starting_structure": "a calculated one from the Alexandria database"}, "values": {"sites": {"Hg": {"Vzz_1e21_V_per_m2": 13.6, "asymmetry": 0.09, "Vzz_axis": "at right angles to c", "isotope": "201Hg", "quadrupole_coupling_size_MHz": 127, "highest_NQR_line_MHz": 63.6}, "Cd": {"Vzz_1e21_V_per_m2": 5.99, "asymmetry": 0.05}, "F1": {"Vzz_1e21_V_per_m2": -8.46, "asymmetry": 0.23}, "F2": {"Vzz_1e21_V_per_m2": -8.65, "asymmetry": 0.58}}}, "ground_state": {"method": "r²SCAN", "program": "dft", "energy_above_hull_meV_per_atom": 54, "magnetic_order": "none"}, "notes_on_the_results": {"notes": ["Among the atoms of Hg, Vzz lies along 2 different directions."]}, "run_times": {"this_property": ["r²SCAN single point with electric field gradients (18 atoms, 128 k-points): 23 s on 4 vCPUs (Intel Xeon)."]}}